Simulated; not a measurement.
{"formula": "Cu8ZnIn2", "space_group": "Immm", "property": "Bader charges", "method": {"name": "r²SCAN, with Bader's analysis of the density", "program": "our DFT code", "known_error": "In our tests on over 100 crystals, our DFT code's and VASP's mean charges of an element differed by 0.01 e in the median, and by about 0.3 e at most, in perchlorates, where our DFT code's match a calculation with all the electrons."}, "notes": ["A Bader charge is not an oxidation state: in a salt it's usually smaller, and in an alloy it also counts how the atoms share the space.", "Our own script averages the atoms' charges, and gives any maximum of the density on a bond between two like atoms of a non-metal or metalloid to those atoms.", "Electrons between the atoms, as in an electride, count as an atom's unless the density has a maximum there."], "structure": {"cell": {"a": 3.478, "b": 7.987, "c": 10.92}, "sites": [["Cu", "4g", 0, 0.2237, 0], ["Cu", "4i", 0, 0, 0.1714], ["Cu", "8l", 0, 0.2644, 0.3314], ["Zn", "2b", 0, 0.5, 0.5], ["In", "4j", 0.5, 0, 0.3622]], "relaxed_in": "r²SCAN", "starting_structure": "a calculated one from the Alexandria database"}, "values": {"mean_charges_e": {"Cu": -0.12, "Zn": 0.22, "In": 0.36}, "mean_basin_volumes_Å3": {"Cu": 12.9, "Zn": 11.7, "In": 18.5}}, "ground_state": {"method": "r²SCAN", "program": "our DFT code", "energy_above_hull_meV_per_atom": 38, "magnetic_order": "none"}, "run_times": {"this_property": ["Our DFT code, r²SCAN single point with Bader charges (11 atoms, 648 k-points): 50 s on 4 vCPUs (AMD EPYC)."]}}